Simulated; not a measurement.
{"series": "Responses to fields and strains: AlN with n Si on cation sites and n C on anion sites, in a cell of 48 formula units, stress-free", "what_changes": "the number n", "about": "These values are gathered from the members' own records, and the series may have further members that aren't given here. A pair of members is compared in the methods that have both. The methods disagree on it if two put it in opposite orders, each by more than any stated margin, and it's otherwise too close to tell if one is within that margin. Signs are counted likewise. A percentage is null where the mean size is within the margin. Agreement between methods doesn't show that they're right.", "quantities": [{"quantity": "the wurtzite phase's static permittivity along c", "methods_and_checks": ["DFT, for one domain at 0 K, from structures that the learned potential PET-MAD proposed. Each functional has its own relaxations. Against measurements, the static permittivity of stress-free cells in r²SCAN+rVV10 had errors of −35 to +15% (9 values) in AlN and its alloys."], "members": [{"member": "n = 0 (Al48N48)", "r²SCAN+rVV10": 9.15, "r²SCAN": 9.17, "PBEsol": 9.79, "LDA": 9.53, "HSE06": 9.15}, {"member": "n = 1 (Al47SiCN47)", "r²SCAN+rVV10": 9.27, "r²SCAN": 9.29, "PBEsol": 9.93, "LDA": 9.66, "HSE06": 9.26}, {"member": "n = 2 (Al46Si2C2N46)", "r²SCAN+rVV10": 9.39, "r²SCAN": 9.41, "PBEsol": 10.06, "LDA": 9.79, "HSE06": 9.39}, {"member": "n = 4 (Al44Si4C4N44)", "r²SCAN+rVV10": 9.65, "r²SCAN": 9.67, "PBEsol": 10.34, "LDA": 10.07, "HSE06": 9.64}], "agreement": {"margin": 0.05, "all methods": {"on_each_member's_sign": {"agree": 4, "disagree": 0}, "on_each_pair's_order": {"agree": 6, "disagree": 0}}, "r²SCAN against r²SCAN+rVV10": {"on_each_member's_sign": {"agree": 4, "disagree": 0}, "on_each_pair's_order": {"agree": 6, "disagree": 0}, "mean_difference": 0.02, "mean_absolute_difference_as_percent_of_the_mean_size": 0.2, "mean_absolute_difference_in_changes_between_members_as_percent_of_their_mean_size": 0.0}, "PBEsol against r²SCAN+rVV10": {"on_each_member's_sign": {"agree": 4, "disagree": 0}, "on_each_pair's_order": {"agree": 6, "disagree": 0}, "mean_difference": 0.665, "mean_absolute_difference_as_percent_of_the_mean_size": 7.1, "mean_absolute_difference_in_changes_between_members_as_percent_of_their_mean_size": 9.9}, "LDA against r²SCAN+rVV10": {"on_each_member's_sign": {"agree": 4, "disagree": 0}, "on_each_pair's_order": {"agree": 6, "disagree": 0}, "mean_difference": 0.397, "mean_absolute_difference_as_percent_of_the_mean_size": 4.2, "mean_absolute_difference_in_changes_between_members_as_percent_of_their_mean_size": 8.0}, "HSE06 against r²SCAN+rVV10": {"on_each_member's_sign": {"agree": 4, "disagree": 0}, "on_each_pair's_order": {"agree": 6, "disagree": 0}, "mean_difference": -0.005, "mean_absolute_difference_as_percent_of_the_mean_size": 0.1, "mean_absolute_difference_in_changes_between_members_as_percent_of_their_mean_size": 2.5}}}, {"quantity": "the wurtzite phase's e33, in C/m²", "methods_and_checks": ["DFT, for one domain at 0 K, from structures that the learned potential PET-MAD proposed. Each functional has its own relaxations. Against measurements, the constants e of stress-free cells in r²SCAN+rVV10 had errors of −13 to +24% (14 values) in AlN and its alloys."], "members": [{"member": "n = 0 (Al48N48)", "r²SCAN+rVV10": 1.51, "r²SCAN": 1.46, "PBEsol": 1.59, "LDA": 1.64, "HSE06": 1.53}, {"member": "n = 1 (Al47SiCN47)", "r²SCAN+rVV10": 1.51, "r²SCAN": 1.46, "PBEsol": 1.59, "LDA": 1.65, "HSE06": 1.53}, {"member": "n = 2 (Al46Si2C2N46)", "r²SCAN+rVV10": 1.52, "r²SCAN": 1.47, "PBEsol": 1.6, "LDA": 1.66, "HSE06": 1.54}, {"member": "n = 4 (Al44Si4C4N44)", "r²SCAN+rVV10": 1.54, "r²SCAN": 1.49, "PBEsol": 1.62, "LDA": 1.68, "HSE06": 1.56}], "agreement": {"margin": 0.015, "all methods": {"on_each_member's_sign": {"agree": 4, "disagree": 0}, "on_each_pair's_order": {"agree": 3, "disagree": 0, "too_close_to_tell": 3}}, "r²SCAN against r²SCAN+rVV10": {"on_each_member's_sign": {"agree": 4, "disagree": 0}, "on_each_pair's_order": {"agree": 3, "disagree": 0, "too_close_to_tell": 3}, "mean_difference": -0.05, "mean_absolute_difference_as_percent_of_the_mean_size": 3.3, "mean_absolute_difference_in_changes_between_members_as_percent_of_their_mean_size": 0.0}, "PBEsol against r²SCAN+rVV10": {"on_each_member's_sign": {"agree": 4, "disagree": 0}, "on_each_pair's_order": {"agree": 3, "disagree": 0, "too_close_to_tell": 3}, "mean_difference": 0.08, "mean_absolute_difference_as_percent_of_the_mean_size": 5.3, "mean_absolute_difference_in_changes_between_members_as_percent_of_their_mean_size": 0.0}, "LDA against r²SCAN+rVV10": {"on_each_member's_sign": {"agree": 4, "disagree": 0}, "on_each_pair's_order": {"agree": 3, "disagree": 0, "too_close_to_tell": 3}, "mean_difference": 0.137, "mean_absolute_difference_as_percent_of_the_mean_size": 9.0, "mean_absolute_difference_in_changes_between_members_as_percent_of_their_mean_size": 30.0}, "HSE06 against r²SCAN+rVV10": {"on_each_member's_sign": {"agree": 4, "disagree": 0}, "on_each_pair's_order": {"agree": 3, "disagree": 0, "too_close_to_tell": 3}, "mean_difference": 0.02, "mean_absolute_difference_as_percent_of_the_mean_size": 1.3, "mean_absolute_difference_in_changes_between_members_as_percent_of_their_mean_size": 0.0}}}, {"quantity": "the wurtzite phase's d33 with its plane clamped, in pm/V", "methods_and_checks": ["DFT, for one domain at 0 K, from structures that the learned potential PET-MAD proposed. Each functional has its own relaxations. Against measurements, the constants d of stress-free cells in r²SCAN+rVV10 had errors of −22 to +28% (9 values) in AlN and its alloys."], "members": [{"member": "n = 0 (Al48N48)", "r²SCAN+rVV10": 3.92, "r²SCAN": 3.81, "PBEsol": 4.48, "LDA": 4.43, "HSE06": 4.02}, {"member": "n = 1 (Al47SiCN47)", "r²SCAN+rVV10": 3.92, "r²SCAN": 3.8, "PBEsol": 4.48, "LDA": 4.44, "HSE06": 4.02}, {"member": "n = 2 (Al46Si2C2N46)", "r²SCAN+rVV10": 3.94, "r²SCAN": 3.83, "PBEsol": 4.52, "LDA": 4.47, "HSE06": 4.05}, {"member": "n = 4 (Al44Si4C4N44)", "r²SCAN+rVV10": 4.02, "r²SCAN": 3.89, "PBEsol": 4.61, "LDA": 4.56, "HSE06": 4.12}], "agreement": {"margin": 0.05, "all methods": {"on_each_member's_sign": {"agree": 4, "disagree": 0}, "on_each_pair's_order": {"agree": 3, "disagree": 0, "too_close_to_tell": 3}}, "r²SCAN against r²SCAN+rVV10": {"on_each_member's_sign": {"agree": 4, "disagree": 0}, "on_each_pair's_order": {"agree": 3, "disagree": 0, "too_close_to_tell": 3}, "mean_difference": -0.117, "mean_absolute_difference_as_percent_of_the_mean_size": 3.0, "mean_absolute_difference_in_changes_between_members_as_percent_of_their_mean_size": 21.9}, "PBEsol against r²SCAN+rVV10": {"on_each_member's_sign": {"agree": 4, "disagree": 0}, "on_each_pair's_order": {"agree": 3, "disagree": 0, "too_close_to_tell": 3}, "mean_difference": 0.573, "mean_absolute_difference_as_percent_of_the_mean_size": 14.5, "mean_absolute_difference_in_changes_between_members_as_percent_of_their_mean_size": 34.4}, "LDA against r²SCAN+rVV10": {"on_each_member's_sign": {"agree": 4, "disagree": 0}, "on_each_pair's_order": {"agree": 3, "disagree": 0, "too_close_to_tell": 3}, "mean_difference": 0.525, "mean_absolute_difference_as_percent_of_the_mean_size": 13.3, "mean_absolute_difference_in_changes_between_members_as_percent_of_their_mean_size": 31.3}, "HSE06 against r²SCAN+rVV10": {"on_each_member's_sign": {"agree": 4, "disagree": 0}, "on_each_pair's_order": {"agree": 3, "disagree": 0, "too_close_to_tell": 3}, "mean_difference": 0.102, "mean_absolute_difference_as_percent_of_the_mean_size": 2.6, "mean_absolute_difference_in_changes_between_members_as_percent_of_their_mean_size": 9.4}}}, {"quantity": "the wurtzite phase's thickness coupling kt², in %", "methods_and_checks": ["DFT, for one domain at 0 K, from structures that the learned potential PET-MAD proposed. Each functional has its own relaxations. Against measurements, the coupling of stress-free cells in r²SCAN+rVV10 had errors of −4 to +94% (7 values) in AlN and its alloys."], "members": [{"member": "n = 0 (Al48N48)", "r²SCAN+rVV10": 6.8, "r²SCAN": 6.4, "PBEsol": 7.6, "LDA": 7.9, "HSE06": 7.1}, {"member": "n = 1 (Al47SiCN47)", "r²SCAN+rVV10": 6.7, "r²SCAN": 6.3, "PBEsol": 7.5, "LDA": 7.9, "HSE06": 7.0}, {"member": "n = 2 (Al46Si2C2N46)", "r²SCAN+rVV10": 6.7, "r²SCAN": 6.3, "PBEsol": 7.5, "LDA": 7.9, "HSE06": 7.0}, {"member": "n = 4 (Al44Si4C4N44)", "r²SCAN+rVV10": 6.7, "r²SCAN": 6.3, "PBEsol": 7.6, "LDA": 7.9, "HSE06": 7.0}], "agreement": {"margin": 0.15, "all methods": {"on_each_member's_sign": {"agree": 4, "disagree": 0}, "on_each_pair's_order": {"agree": 0, "disagree": 0, "too_close_to_tell": 6}}, "r²SCAN against r²SCAN+rVV10": {"on_each_member's_sign": {"agree": 4, "disagree": 0}, "on_each_pair's_order": {"agree": 0, "disagree": 0, "too_close_to_tell": 6}, "mean_difference": -0.4, "mean_absolute_difference_as_percent_of_the_mean_size": 5.9, "mean_absolute_difference_in_changes_between_members_as_percent_of_their_mean_size": null}, "PBEsol against r²SCAN+rVV10": {"on_each_member's_sign": {"agree": 4, "disagree": 0}, "on_each_pair's_order": {"agree": 0, "disagree": 0, "too_close_to_tell": 6}, "mean_difference": 0.825, "mean_absolute_difference_as_percent_of_the_mean_size": 12.3, "mean_absolute_difference_in_changes_between_members_as_percent_of_their_mean_size": null}, "LDA against r²SCAN+rVV10": {"on_each_member's_sign": {"agree": 4, "disagree": 0}, "on_each_pair's_order": {"agree": 0, "disagree": 0, "too_close_to_tell": 6}, "mean_difference": 1.18, "mean_absolute_difference_as_percent_of_the_mean_size": 17.5, "mean_absolute_difference_in_changes_between_members_as_percent_of_their_mean_size": null}, "HSE06 against r²SCAN+rVV10": {"on_each_member's_sign": {"agree": 4, "disagree": 0}, "on_each_pair's_order": {"agree": 0, "disagree": 0, "too_close_to_tell": 6}, "mean_difference": 0.3, "mean_absolute_difference_as_percent_of_the_mean_size": 4.5, "mean_absolute_difference_in_changes_between_members_as_percent_of_their_mean_size": null}}}, {"quantity": "the wurtzite phase's C33, in GPa", "methods_and_checks": ["DFT, for one domain at 0 K, from structures that the learned potential PET-MAD proposed. Each functional has its own relaxations. Against measurements, the stiffness of stress-free cells in r²SCAN+rVV10 had errors of −16 to +14% (19 values) in AlN and its alloys."], "members": [{"member": "n = 0 (Al48N48)", "r²SCAN+rVV10": 384.0, "r²SCAN": 384.0, "PBEsol": 354.0, "LDA": 371.0, "HSE06": 381.0}, {"member": "n = 1 (Al47SiCN47)", "r²SCAN+rVV10": 385.0, "r²SCAN": 384.0, "PBEsol": 354.0, "LDA": 371.0, "HSE06": 381.0}, {"member": "n = 2 (Al46Si2C2N46)", "r²SCAN+rVV10": 384.0, "r²SCAN": 384.0, "PBEsol": 354.0, "LDA": 371.0, "HSE06": 381.0}, {"member": "n = 4 (Al44Si4C4N44)", "r²SCAN+rVV10": 383.0, "r²SCAN": 382.0, "PBEsol": 352.0, "LDA": 369.0, "HSE06": 379.0}], "agreement": {"margin": 1.5, "all methods": {"on_each_member's_sign": {"agree": 4, "disagree": 0}, "on_each_pair's_order": {"agree": 1, "disagree": 0, "too_close_to_tell": 5}}, "r²SCAN against r²SCAN+rVV10": {"on_each_member's_sign": {"agree": 4, "disagree": 0}, "on_each_pair's_order": {"agree": 1, "disagree": 0, "too_close_to_tell": 5}, "mean_difference": -0.5, "mean_absolute_difference_as_percent_of_the_mean_size": 0.1, "mean_absolute_difference_in_changes_between_members_as_percent_of_their_mean_size": null}, "PBEsol against r²SCAN+rVV10": {"on_each_member's_sign": {"agree": 4, "disagree": 0}, "on_each_pair's_order": {"agree": 1, "disagree": 0, "too_close_to_tell": 5}, "mean_difference": -30.5, "mean_absolute_difference_as_percent_of_the_mean_size": 7.9, "mean_absolute_difference_in_changes_between_members_as_percent_of_their_mean_size": null}, "LDA against r²SCAN+rVV10": {"on_each_member's_sign": {"agree": 4, "disagree": 0}, "on_each_pair's_order": {"agree": 1, "disagree": 0, "too_close_to_tell": 5}, "mean_difference": -13.5, "mean_absolute_difference_as_percent_of_the_mean_size": 3.5, "mean_absolute_difference_in_changes_between_members_as_percent_of_their_mean_size": null}, "HSE06 against r²SCAN+rVV10": {"on_each_member's_sign": {"agree": 4, "disagree": 0}, "on_each_pair's_order": {"agree": 1, "disagree": 0, "too_close_to_tell": 5}, "mean_difference": -3.5, "mean_absolute_difference_as_percent_of_the_mean_size": 0.9, "mean_absolute_difference_in_changes_between_members_as_percent_of_their_mean_size": null}}}]}